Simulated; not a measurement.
{"formula": "ScMg2Co", "space_group": "P4mm", "property": "magnetic ordering temperature, exchange couplings and magnons", "method": {"name": "r²SCAN linear response, with a classical Monte Carlo", "program": "The DFT code and UppASD 6.0.2"}, "notes": ["The spins are turned slightly, with all the electrons free to relax, and the energy is mapped on E = −Σ J e·e over pairs of unit vectors, so a positive J favours parallel spins.", "The Curie–Weiss temperature is much rougher than an ordering temperature, and can have the wrong sign where couplings compete.", "A coupling's neighbours are the number of such pairs that an atom of its first site has, on average.", "An element's sites are numbered as they come in the structure.", "The remaining notes are on the crystal's structure and ground state.", "r²SCAN puts the magnetic metals Cr, Fe and Co too low in energy beside many of their compounds, so one that has been made can seem unstable, most of all where that element is among its competing phases.", "r²SCAN can give a metal moments that are too large, or that the real one lacks, and can choose the wrong order."], "caution": "Some of these results are doubtful; see the notes after them.", "structure": {"cell": {"a": 3.164, "c": 7.632}, "sites": [["Sc", "1a", 0, 0, 0], ["Mg", "1a", 0, 0, 0.3884], ["Mg", "1b", 0.5, 0.5, 0.6817], ["Co", "1b", 0.5, 0.5, 0.1855]], "relaxed_in": "r²SCAN", "starting_structure": "a calculated one from the Alexandria database"}, "values": {"curie_temperature_K": 331, "mean_field_temperature_K": 461, "curie_weiss_temperature_K": 461, "model_keeps_the_order": true, "magnon_bandwidth_meV": 360, "mean_spins_by_hirshfeld_partitioning_μB": {"Co": 1.16}, "chief_couplings": [{"pair": "Co–Co", "distance_Å": 3.16, "neighbours": 4, "J_meV": 23.4}, {"pair": "Co–Co", "distance_Å": 4.47, "neighbours": 4, "J_meV": -0.6}, {"pair": "Co–Co", "distance_Å": 6.33, "neighbours": 4, "J_meV": 5.2}, {"pair": "Co–Co", "distance_Å": 7.63, "neighbours": 2, "J_meV": -4.5}, {"pair": "Co–Co", "distance_Å": 8.26, "neighbours": 8, "J_meV": 1.2}, {"pair": "Co–Co", "distance_Å": 8.85, "neighbours": 8, "J_meV": 0.6}]}, "ground_state": {"method": "r²SCAN", "program": "dft", "energy_above_hull_meV_per_atom": 76, "magnetic_order": "ferromagnetic"}, "notes_on_the_results": {"notes": ["In this calculation it is a metal. The moments on Sc (0.44 μB) and Mg1 (0.11 μB) count as induced, and not as spins. Induced moments are by Hirshfeld's partitioning. The spins of Co are given the atoms' own moments, by Hirshfeld's partitioning, since the DFT code's figure for the moment that turns with each is much smaller, or of the other sign. The magnons depend on that choice, and are rough.", "All of one atom's couplings add up to: Co +119 meV. The model fades them out between 12 and 24 Å, and each sum is of the faded ones, though the chief couplings are given whole.", "In the model this order is stable against every small turn, so no spiral, canting or other order lies lower. But the DFT code, with all the couplings that its k-mesh gives and none faded out, warned that the order is unstable. So it is doubtful that the order holds, though the model keeps it.", "Moments this small change their size as they turn, which the model leaves out, so the temperatures may be wrong by a factor of two or more.", "The magnons are from linear spin-wave theory without anisotropy, and the stiffness D of ħω = Dq² is 1460 meV Å², the geometric mean of three principal values that run from 590 to 2300. That is an exchange stiffness A of 4.3 pJ/m. The stiffness is for the crystal's own net moment, which is 0.48 times the sum of the model's spins. With the two so far apart, neither stiffness is given as a value. The higher magnons would be broadened by the electrons' spin flips. The model holds these small moments at a fixed size, so its magnons may be far off.", "The response is on a k-mesh of 1,152 points, with a smearing of 0.1 eV.", "A metal's distant couplings converge slowly. In our test on 142 metals of up to 16 atoms, by the force theorem, a k-mesh 1.5 times as fine, with the couplings faded out by 36 Å, changed the mean-field temperature by a median 1%. It changed those stiffnesses and magnon speeds that we would give as values by a median 3%, and one in ten by over 14%, and it reversed the order's stability against small turns in 9 of the metals."]}, "run_times": {"this_property": ["r²SCAN single point (4 atoms, 196 k-points, spin-polarised, light settings): 7 s on 4 vCPUs (Intel Xeon).", "r²SCAN single point with exchange couplings (4 atoms, 1,152 k-points, spin-polarised): 4.8 min on 4 vCPUs (Intel Xeon).", "UppASD, classical Heisenberg Monte Carlo temperature scan with the model's ground state and spin waves (1 spin and 379 couplings per cell, supercells of some thousands of spins): 5.3 min on 2 vCPUs (AMD EPYC).", "Together these used 30 vCPU-minutes."]}}